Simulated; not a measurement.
{"material": "P6₃/mmc Hf(0001) on Pm-3m BaMoO₃(111)", "family": "joints between two conductors", "design": {"substrate": "BaMoO3", "film": "Hf", "fit": 1}, "method": "One abrupt interface between two stoichiometric slabs in vacuum, at 0 K, with the film strained to the substrate. Indices are on the axes of each space group's standard setting. Each crystal was relaxed beforehand in r²SCAN+rVV10 in VASP. The learned potential PET-MAD ranked its faces and endings, and with D3 chose the arrangement, and but for magnetic metals and some other magnets set the film's thinning and inner displacements and each slab's far face, which DFT holds as they are. r²SCAN+rVV10 in our DFT code (PAW, 480 eV, dipole correction) relaxed up to 6 Å on each side of the interface, and the same atoms of each slab alone, for up to three pairs of endings. The values are those of the pair with the highest work of separation less the cost of its two cuts, which is the potential's less what the bare slabs gain in DFT.", "check_against_measurements": {"summary": "The works were compared with published values for 30 pairs. The 6 pairs of solid elements, whose values rest on estimated surface energies, were 0.27 J/m² off (root mean square), but the 24 of a metal on a carbide, nitride or boride, mostly measured as liquid drops and then raised by 28% (the median by which the solid metals' calculated surface energies exceed their liquids' measured surface tensions), were 1.3 J/m² too high on average, and their differences hardly beat predicting none (1.15 against 1.26 J/m²). The work functions of 41 faces, nearly all of elements, were 0.31 eV off, and 0.11 eV too low on average. Works between other compounds, and the distance, are unchecked. About a fifth of the library was added after this comparison: most of its magnets, ordered alloys and semimetals, every crystal of over 24 atoms, and those with Pr, Nd or a noble gas.", "properties": {"work of separation": {"bar": "missed, with an error in a change of 1.18 J/m², against a bar of 0.45 and 1.44 for predicting no change", "least_change_taken_as_resolved": "1.45 J/m²"}, "contact potential": {"bar": "missed, with an error in a change of 0.41 eV, against a bar of 0.30 and 0.82 for predicting no change", "least_change_taken_as_resolved": "0.45 eV"}}}, "warnings": ["Nothing tests how far the two crystals would react in time, or whether this interface could be grown. Other faces, endings or oxygen contents can give very different values."], "substrate": {"formula": "BaMoO3", "space_group": "Pm-3m", "lattice_lengths_A": [4.03, 4.03, 4.03], "face": "(111)", "cells_in_the_ending": 1, "outer_planes_before_relaxing": "Mo, BaO₃ at 1.2 Å, Mo at 2.3 Å", "on_the_relaxed_bare_face": "each element's outermost atom lies at a depth of 0.0 Å for Mo, 0.6 Å for O and 0.9 Å for Ba", "bare_work_function_eV": 4.0}, "film": {"formula": "Hf", "space_group": "P6_3/mmc", "lattice_lengths_A": [3.183, 3.183, 5.022], "face": "(0001)", "cells_in_the_ending": 1, "outer_planes_before_relaxing": "Hf, Hf at 2.5 Å", "note": "The lattice lengths are the unstrained crystal's, and the bare levels the strained film's.", "bare_work_function_eV": 4.48}, "fit": "3 cells of Hf(0001) on 1 of BaMoO₃(111), with [01-10] along [10-1], in 28.1 Å² and 40 atoms; the film is strained by +3.4% and +3.4% in the plane and −1.2% along its normal", "values": {"work_of_separation_J_per_m2": 2.98, "shortest_distance_across_A": 2.1, "contact_potential_eV": 0.48}, "standard_errors": {"work_of_separation_J_per_m2": 0.08, "contact_potential_eV": 0.92, "shortest_distance_across_A": 0.02}, "definitions": {"work_of_separation_J_per_m2": "The energy to part the interface into two relaxed slabs, with the film still strained.", "shortest_distance_across_A": "The shortest distance between an atom of the substrate and one of the film.", "contact_potential_eV": "The film's work function less the substrate's, on the bare faces that join.", "standard_errors": "Rough allowances for tied endings, a field in a slab, charge in r²SCAN's bands or a semimetal's gap on the k-mesh. They aren't statistical, and leave out the method's own error."}, "search": ["the learned potential PET-MAD, with D3's dispersion, relaxed 32 placings of 2 pairs of endings, and has a work of separation of 3.02 J/m² for this one", "BaMoO₃ ends, before relaxing and in one cell of its face, in Mo, BaO₃ at 1.2 Å, Mo at 2.3 Å", "Hf ends, before relaxing and in one cell of its face, in Hf, Hf at 2.5 Å"], "other_endings": ["in the same DFT with BaMoO₃ ending in BaO₃, Mo at 1.2 Å, BaO₃ at 2.3 Å, which ranks 0.17 J/m² behind: contact potential +2.32 eV and work of separation 2.81 J/m², with a bare work function of 2.16 eV for BaMoO₃ and Hf–O nearest across (its joined cell's furthest atom, of Hf, moved 0.86 Å)", "another pair of endings ties with the first, in this ranking or in the potential's alone, so its values could have come first"], "bonding": "shortest distance across 2.10 Å (Hf–O, the film's atom first); contacts within 1.17 times their covalent radii and 0.7 Å of both atoms' shortest: Hf–O 3.6 per nm² at 2.10 Å, Hf–Mo 7.1 per nm² at 2.57–2.68 Å, Hf–Ba 3.6 per nm² at 3.48 Å", "structure": {"cell_A": [[5.699, 0.0, 0.0], [-2.85, 4.936, 0.0], [0.0, 0.0, 35.84]], "symbols": "Ba O O O Mo Ba O O O Mo Ba O O O Mo Ba O O O Mo Ba O O O Mo Hf Hf Hf Hf Hf Hf Hf Hf Hf Hf Hf Hf Hf Hf Hf", "substrate_atoms": 25, "positions_from_the_learned_potential_A": [[2.85, 1.65, 6.79], [-1.49, 4.15, 6.95], [0.0, 1.57, 6.94], [1.49, 4.15, 6.95], [5.7, 0.0, 7.82], [-0.0, 3.29, 9.06], [4.26, 0.83, 9.15], [2.85, 3.27, 9.16], [1.44, 0.83, 9.16], [2.85, 1.65, 10.32], [-0.0, 0.0, 11.45], [1.42, 2.47, 11.45], [2.85, 0.0, 11.45], [4.27, 2.47, 11.45], [-0.01, 3.3, 12.61], [2.85, 1.64, 13.77], [-1.44, 4.12, 13.72], [-0.03, 1.66, 13.82], [1.4, 4.14, 13.82], [-2.8, 4.91, 14.99], [0.0, 3.3, 16.05], [4.53, 0.68, 16.51], [2.95, 3.28, 16.02], [1.48, 0.73, 16.02], [2.57, 1.81, 17.31], [-1.18, 3.98, 29.05], [-0.23, 2.34, 26.67], [-1.18, 3.99, 24.14], [-0.43, 2.35, 21.64], [-1.24, 3.97, 19.21], [4.52, 0.69, 29.05], [2.62, 3.98, 26.67], [4.52, 0.7, 24.14], [2.71, 4.16, 21.67], [4.6, 0.67, 18.56], [1.67, 2.34, 29.05], [2.62, 0.69, 26.67], [1.67, 2.34, 24.14], [2.71, 0.52, 21.66], [1.59, 2.41, 19.53]], "relaxed_positions_A": [[2.85, 1.65, 6.79], [-1.49, 4.15, 6.95], [0.0, 1.57, 6.94], [1.49, 4.15, 6.95], [5.7, 0.0, 7.82], [-0.0, 3.29, 9.06], [4.26, 0.83, 9.15], [2.85, 3.27, 9.16], [1.44, 0.83, 9.16], [2.85, 1.65, 10.32], [0.0, 0.0, 11.45], [1.42, 2.47, 11.45], [2.85, 0.0, 11.45], [4.27, 2.47, 11.45], [-0.01, 3.3, 12.59], [2.84, 1.65, 13.76], [-1.47, 4.13, 13.7], [-0.04, 1.66, 13.81], [1.39, 4.14, 13.81], [-2.82, 4.92, 14.99], [-0.01, 3.29, 16.01], [4.55, 0.68, 16.53], [2.95, 3.27, 15.99], [1.5, 0.74, 15.98], [2.64, 1.77, 17.27], [-1.13, 3.98, 29.03], [-0.18, 2.33, 26.66], [-1.12, 3.98, 24.12], [-0.38, 2.35, 21.68], [-1.14, 3.95, 19.23], [4.57, 0.69, 29.03], [2.67, 3.98, 26.66], [4.57, 0.69, 24.12], [2.78, 4.14, 21.69], [4.64, 0.62, 18.62], [1.72, 2.33, 29.03], [2.67, 0.69, 26.66], [1.73, 2.33, 24.12], [2.75, 0.51, 21.7], [1.7, 2.34, 19.59]], "largest_force_eV_per_A": 0.038}, "run_times": ["structure search with the learned potential PET-MAD and D3 (40 atoms): 129 s on 16 vCPUs (AMD EPYC).", "r²SCAN+rVV10 relaxation of a slab in our DFT code, 5 runs (15 to 40 atoms): 46 to 352 s each on 16 vCPUs (AMD EPYC, Intel Xeon).", "r²SCAN+rVV10 single point of a slab in our DFT code, 5 runs (15 to 40 atoms): 21 to 296 s each on 16 vCPUs (AMD EPYC, Intel Xeon)."]}